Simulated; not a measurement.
{"formula": "Cu4ZnGe", "space_group": "Cmcm", "property": "electric field gradients and quadrupole couplings", "method": {"name": "r²SCAN", "program": "dft", "known_error": "In our tests on 74 crystals, 83 quadrupole couplings of various elements lay typically 10% from the measured ones, and within 25% four times in five, though small ones can be far off."}, "notes": ["The gradients are for atoms at rest. Vzz is the tensor's principal value of largest size. A coupling is the size of eQVzz/h, for the isotope's tabulated quadrupole moment Q (Stone, IAEA, INDC(NDS)-0833, 2021). A site's number counts its element's sites in the structure's order."], "caution": "Some of these results are doubtful; see the notes after them.", "structure": {"cell": {"a": 3.697, "b": 17.212, "c": 4.993}, "sites": [["Cu", "4a", 0, 0, 0], ["Cu", "4c", 0, 0.4246, 0.25], ["Cu", "8f", 0, 0.1492, 0.5037], ["Zn", "4c", 0, 0.2733, 0.25], ["Ge", "4c", 0, 0.5818, 0.25]], "relaxed_in": "r²SCAN", "starting_structure": "a calculated one from the Alexandria database"}, "values": {"sites": {"Cu1": {"Vzz_1e21_V_per_m2": -3.23, "asymmetry": 0.16, "Vzz_axis": "at 42° to its shortest bond (to Cu)", "isotope": "63Cu", "quadrupole_coupling_size_MHz": 17.2, "highest_NQR_line_MHz": 8.62}, "Cu2": {"Vzz_1e21_V_per_m2": -2.69, "asymmetry": 0.22, "Vzz_axis": "along a", "isotope": "63Cu", "quadrupole_coupling_size_MHz": 14.3, "highest_NQR_line_MHz": 7.22}, "Cu3": {"Vzz_1e21_V_per_m2": -2.91, "asymmetry": 0.06, "Vzz_axis": "at 21° to its shortest bond (to Cu)", "isotope": "63Cu", "quadrupole_coupling_size_MHz": 15.5, "highest_NQR_line_MHz": 7.73}, "Zn": {"Vzz_1e21_V_per_m2": -5.28, "asymmetry": 0.82, "isotope": "67Zn", "quadrupole_coupling_size_MHz": 15.6, "highest_NQR_line_MHz": 4.24}, "Ge": {"Vzz_1e21_V_per_m2": 6.28, "asymmetry": 0.58, "isotope": "73Ge", "quadrupole_coupling_size_MHz": 29.8, "highest_NQR_line_MHz": 4.82}}}, "ground_state": {"method": "r²SCAN", "program": "dft", "energy_above_hull_meV_per_atom": 102, "magnetic_order": "none"}, "notes_on_the_results": {"notes": ["By Löwdin's projections, Cu1's d orbitals hold 9.75 electrons, and dxy + dx²−y² − (dxz + dyz)/2 − dz² is −0.04, with z along the axis of Vzz; Cu2's d orbitals hold 9.75 electrons, and dxy + dx²−y² − (dxz + dyz)/2 − dz² is −0.04, with z along the axis of Vzz; Cu3's d orbitals hold 9.78 electrons, and dxy + dx²−y² − (dxz + dyz)/2 − dz² is 0.00, with z along the axis of Vzz. These counts move charge from anions to cations, so they compare only between sites with like neighbours, and to about 0.03 electron. A positive imbalance makes Vzz more positive, but uneven p orbitals, which aren't counted, often outweigh it.", "At Zn and Ge, a coarser mesh of k-points may change the gradient by up to a quarter, or by 0.04 × 10²¹ V/m² where it is small.", "Where the asymmetry is near 1, Vzz's sign and axis say little."]}, "run_times": {"this_property": ["r²SCAN single point with electric field gradients (12 atoms, 1,280 k-points): 43 s on 16 vCPUs (Intel Xeon).", "r²SCAN single point with electric field gradients (12 atoms, 560 k-points): 25 s on 4 vCPUs (AMD EPYC).", "r²SCAN single point (12 atoms, 560 k-points): 34 s on 4 vCPUs (AMD EPYC).", "Together these used 15 vCPU-minutes."]}}